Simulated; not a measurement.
{"formula": "Ti2O(PO4)2·H2O", "space_group": "P2_1", "property": "spin–orbit splittings at the band edges", "method": {"name": "r²SCAN with spin–orbit coupling", "program": "dft", "known_error": "In our tests on 11 semiconductors with no atom heavier than tellurium, r²SCAN's split-off energies were typically 5% under the measured ones (in Carrier and Wei, arXiv:cond-mat/0403409), while its gaps are usually too narrow, and its spin splittings have had only one test against measurement (Sakano et al., arXiv:1205.3005)."}, "notes": ["The bands, and so the gap, were made self-consistent with spin–orbit coupling, with no atom moved.", "Coordinates of k are in the reciprocal axes of the conventional cell.", "The remaining notes are on the crystal's structure and ground state.", "In a wide-gap oxide of Ti, V, Nb, Ta, Mo or W, the gap in r²SCAN is typically 0 to 15% below the measured edge of absorption, by our tests."], "structure": {"cell": {"a": 7.39, "b": 7.045, "c": 7.425, "beta": 117.2}, "sites": [["Ti", "2a", 0.219, 0, 0.4739], ["Ti", "2a", 0.2192, 0.4976, 0.9712], ["H", "2a", 0.4317, 0.7128, 0.314], ["H", "2a", 0.4472, 0.2354, 0.8035], ["P", "2a", 0.0012, 0.8892, 0.7511], ["P", "2a", 0.5, 0.132, 0.2507], ["O", "2a", 0.0002, 0.4223, 0.7483], ["O", "2a", 0.0968, 0.5148, 0.1496], ["O", "2a", 0.0995, 0.0171, 0.6539], ["O", "2a", 0.164, 0.265, 0.4114], ["O", "2a", 0.1666, 0.7632, 0.9111], ["O", "2a", 0.3383, 0.2572, 0.0875], ["O", "2a", 0.3369, 0.7571, 0.587], ["O", "2a", 0.406, 0.0041, 0.3528], ["O", "2a", 0.4074, 0.4998, 0.8498], ["O", "2a", 0.4979, 0.6363, 0.2511]], "relaxed_in": "r²SCAN", "starting_structure": "a calculated one from the Materials Project"}, "values": {"r²SCAN_gap_without_the_coupling_eV": 3.41, "r²SCAN_gap_with_the_coupling_eV": 3.4, "valence_top_at": "zone-boundary point k = (0.5, 0.5, −0.5)", "conduction_bottom_at": "near k = (0.08, 0, 0.42)", "valence_spin_splitting_meV": 0, "conduction_spin_splitting_meV": 16, "conduction_spin_splitting_coefficient_α_eV_Å": 0.12}, "ground_state": {"method": "r²SCAN", "program": "dft", "energy_above_hull_meV_per_atom": 0, "magnetic_order": "none"}, "notes_on_the_results": {"notes": ["Without the coupling, neither edge is a threefold level that lies clear of the other bands, so no split-off energy is given.", "Spins at the valence edge: the band's two branches lie within 1 meV of each other. At the zone-boundary point k = (0.5, 0.5, −0.5) the level is fourfold, or nearly, so no one linear coefficient describes it.", "Spins at the conduction edge: the band's two branches lie 16 meV apart. The edge lies 0.083 Å⁻¹ from the zone-boundary point k = (0, 0, 0.5), where time reversal makes them meet, and 3.8 meV lower than the band there. Near that point they part by 2αk, with a linear coefficient α of 0.12 eV Å along [1 0 −2] and next to nothing across it. The spins keep mostly to one axis, roughly along [2 0 3]. Their component along it makes up 100% of their squared length, with each direction of k weighted by its splitting squared. Rashba's pattern makes up 41% of the spins' squared length, with the same weights."]}, "run_times": {"this_property": ["r²SCAN+SOC single point with band energies (32 atoms, 36 k-points, with a search for the band edges over many further k-points): 2.3 min on 16 vCPUs (Intel Xeon)."]}}